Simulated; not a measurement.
{"formula": "KNaTeCl6", "space_group": "P312", "property": "electric field gradients and quadrupole couplings", "method": {"name": "r²SCAN+rVV10", "program": "dft", "known_error": "In our tests on 74 crystals, 83 quadrupole couplings of various elements lay typically 10% from the measured ones, and within 25% four times in five, though small ones can be far off."}, "notes": ["The gradients are for atoms at rest. Vzz is the tensor's principal value of largest size. A coupling is the size of eQVzz/h, for the isotope's tabulated quadrupole moment Q (Stone, IAEA, INDC(NDS)-0833, 2021).", "Spin–orbit coupling is left out, which can move the gradients at and beside Te. In our tests it moved some heavy elements' by next to nothing, and Bi's in Bi₂Se₃ by over half.", "The remaining notes are on the crystal's structure and ground state.", "The gap of a halide in r²SCAN+rVV10 is typically 25 to 35% too narrow, by our tests.", "With spin–orbit coupling a gap in r²SCAN+rVV10 is usually too narrow, so it needn't be nearer the real one than the gap without."], "structure": {"cell": {"a": 6.933, "c": 6.478}, "sites": [["K", "1a", 0, 0, 0], ["Na", "1d", "1/3", "2/3", 0.5], ["Te", "1f", "2/3", "1/3", 0.5], ["Cl", "6l", 0.3772, 0.0222, 0.7282]], "relaxed_in": "r²SCAN+rVV10", "starting_structure": "a calculated one from the Alexandria database"}, "values": {"sites": {"K": {"Vzz_1e21_V_per_m2": -0.177, "asymmetry": 0.0, "isotope": "39K", "quadrupole_coupling_size_MHz": 0.258, "highest_NQR_line_MHz": 0.129}, "Na": {"Vzz_1e21_V_per_m2": 0.24, "asymmetry": 0.0, "isotope": "23Na", "quadrupole_coupling_size_MHz": 0.602, "highest_NQR_line_MHz": 0.301}, "Te": {"Vzz_1e21_V_per_m2": 0.086, "asymmetry": 0.0}, "Cl": {"Vzz_1e21_V_per_m2": 16.9, "asymmetry": 0.13, "Vzz_axis": "towards a neighbouring Te", "isotope": "35Cl", "quadrupole_coupling_size_MHz": 33.4, "highest_NQR_line_MHz": 16.8}}}, "ground_state": {"method": "r²SCAN+rVV10", "program": "dft", "energy_above_hull_meV_per_atom": 28, "magnetic_order": "none"}, "notes_on_the_results": {"notes": ["Among the atoms of Cl, Vzz lies along 6 different directions.", "By Löwdin's projections, Cl's p orbital along the axis of Vzz holds 1.62 electrons, and the two across it 1.95 each on average. These counts move charge from anions to cations, so they compare only between sites with like neighbours, and to about 0.03 electron. In our tests such counts followed large changes of a gradient, but not always those of about 10%."]}, "run_times": {"this_property": ["r²SCAN+rVV10 single point with electric field gradients (9 atoms, 150 k-points): 27 s on 4 vCPUs (Intel Xeon).", "r²SCAN+rVV10 single point (9 atoms, 150 k-points): 33 s on 4 vCPUs (Intel Xeon).", "Together these used 4.0 vCPU-minutes."]}}